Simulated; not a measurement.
{"property": "hyperfine couplings of a paramagnetic defect, as ESR and ENDOR would see them", "host": "β-Ga₂O₃", "formula": "Ga2O3", "defect": "N on a site of O", "symbol": "N_O", "charge": 0, "spin_S": "1/2", "lies_on": "site 3 of O's 3 kinds (3 Ga at a mean 1.87 Å in the crystal)", "method": "Every coupling is calculated by DFT, and not measured, in the plane-wave PAW program VASP 6.6.1 (a patched build), with the tensors as in Szász, Hornos, Marsman and Gali (Phys. Rev. B 88, 075202). Each is under its method's name: the screened hybrid HSE06; DD-PBE0, an unscreened hybrid with a share of 1/ε∞ = 0.265 of exact exchange (with ε∞ from r²SCAN in our DFT code); the meta-GGA r²SCAN; or the GGA PBEsol. With less exact exchange a trapped carrier tends to spread further. The cell has 170 sites, on r²SCAN's lattice from our DFT code, with the Γ point alone, a cutoff of 405 eV and the PAW files Ga_d_GW, N and O. The starting structure and the spin came from an earlier search over sites, shapes and spins, in r²SCAN and HSE06 in our DFT code. HSE06 relaxed it at that spin, aiming at forces under 0.05 eV/Å. Each method was then made self-consistent at that one structure and spin, from HSE06's orbitals. The contact term includes VASP's perturbative term for the core's polarisation at N and O, which VASP finds with a GGA's potential in every method. It leaves out the frozen core's polarisation at Ga. The calculation is scalar-relativistic, with no spin–orbit coupling, and so has no g shift and no orbital term. It has no vibrations either. Nuclear spins, moments and abundances are from EasySpin's table, after Stone (IAEA INDC(NDS)-0658 and 0650).", "lab_check": "For nuclei other than transition-metal guests' own, the method passed its check against 73 measured couplings of 45 centres: HSE06's median error in a coupling's size was 7%, with 65 within 30%. DD-PBE0's was 7%, r²SCAN's 10% and PBEsol's 19%. HSE06's median error in 16 measured quadrupole couplings' sizes was 8%, and 58 of 71 centres had the point group of their source's model. Signs weren't checked, and many of the measured values were read from abstracts or from others' tables. Another 8 measured centres have no finished calculation.", "known_error": "In tests in HSE06 on a few centres, the largest coupling of the atom with the most spin changed by up to 7% in a cell twice as large (5 centres, in SiC, AlN, Si₃N₄ and HfO₂), by up to 3% with a higher cutoff and finer grids (9 centres), and by under 1% when relaxed further (10). In the first two of those tests, weaker couplings changed by up to 11% and 6%. All of those were at the Γ point. For five more centres in smaller cells of InGaZnO₄, In₂O₃ and ZnO, three of them at a mean-value point, the higher cutoff and finer grids changed none by over 4%. In narrower gaps the spin reaches further, and the errors are larger: for Se⁺ in Si, in PBEsol, 512 sites on a mesh changed the nearest Si's coupling by about 20%, and a weaker one by over a factor of two. Each PAW file was tested on a few small radicals or free ions, against all-electron X2C in PySCF in the same functional, with the coupling's operator by our own code. Each isotope below has VASP's error in a for the worst test with s-like spin, and for the worst with pure p or d spin, whose a comes from polarisation alone, where there was such a test. Those errors are percentages of the all-electron HSE06 value, and a positive one lies on the side away from zero. With p or d spin, much of r²SCAN's and PBEsol's difference from HSE06 in a is this error in the core's treatment, so b and the atoms' spins compare the functionals more fairly. The field gradients weren't tested in that way. Quadrupole couplings of B, Zn, Ga, Ge and In may be somewhat off. Searching 61 defects again, with three times the random moves, found a lower state at 7 of their 183 stable charges (4%).", "definitions": "Couplings are for H = S·A·I, with the state's whole spin S, and include the sign of the isotope's magnetic moment. The isotropic part a is the contact term. The axial part b is half of the dipolar principal value of largest size, so an axial tensor has a + 2b along its axis and a − b across it. At g = 2, 28.0 MHz splits a line by 1 mT. Vzz is the electric field gradient's principal value of largest size, and η is |Vxx − Vyy|/|Vzz|. In the methods other than HSE06, b and Vzz are from the principal values whose axes lie nearest to HSE06's. An atom's spin is the net spin, in electrons, of all the space that is nearer to it than to any other atom, so a vacancy's is shared among its neighbours. The parts by angular momentum are those within its PAW sphere, which misses much of a diffuse orbital and can take in some of a neighbour's. Places are in Å from the defect's middle. They and the axes are in the Cartesian frame of the primitive cell below. A small v is a vacancy.", "structure_in_HSE06": {"in_words": "One N lies on a 3-fold site of O, with 3 Ga at 1.88 to 1.96 Å.", "atoms_as_element_x_y_z_spin": ["N 0.00 0.00 0.00 0.89", "Ga -1.02 -1.55 -0.31 0.00", "Ga -1.02 1.55 -0.31 0.00", "Ga 1.93 0.00 0.30 0.00", "O -0.58 0.00 2.62 0.05"]}, "spin_on_all_atoms_by_element": {"HSE06": {"Ga": -0.01, "N": 0.89, "O": 0.12}, "DD-PBE0": {"Ga": -0.01, "N": 0.89, "O": 0.12}, "r²SCAN": {"Ga": -0.02, "N": 0.87, "O": 0.15}, "PBEsol": {"Ga": -0.01, "N": 0.8, "O": 0.21}}, "isotopes": {"¹⁴N": {"I": "1", "γ/2π_MHz/T": 3.078, "Q_barn": 0.02044, "natural_abundance_percent": 99.632, "tests_on_radicals": {"with s-like spin": {"all_electron_a_in_HSE06_MHz": 127, "VASP's_error_percent": {"HSE06": 2, "r²SCAN": 13, "PBEsol": 5}}, "with pure p spin": {"all_electron_a_in_HSE06_MHz": 26.2, "VASP's_error_percent": {"HSE06": 6, "r²SCAN": 67, "PBEsol": 22}}, "VASP's_error_in_b_in_HSE06_percent": 3}}, "⁶⁹Ga": {"I": "3/2", "γ/2π_MHz/T": 10.248, "Q_barn": 0.171, "natural_abundance_percent": 60.108, "tests_on_radicals": {"with s-like spin": {"all_electron_a_in_HSE06_MHz": 1783, "VASP's_error_percent": {"HSE06": -1, "r²SCAN": -3, "PBEsol": 0}}, "with pure p spin": {"all_electron_a_in_HSE06_MHz": -310, "VASP's_error_percent": {"HSE06": 22, "r²SCAN": 31, "PBEsol": 5}}, "VASP's_error_in_b_in_HSE06_percent": -2}}, "¹⁷O": {"I": "5/2", "γ/2π_MHz/T": -5.774, "Q_barn": -0.0256, "natural_abundance_percent": 0.038, "tests_on_radicals": {"with s-like spin": {"all_electron_a_in_HSE06_MHz": -275, "VASP's_error_percent": {"HSE06": 3, "r²SCAN": 15, "PBEsol": 6}}, "with pure p spin": {"all_electron_a_in_HSE06_MHz": -58.8, "VASP's_error_percent": {"HSE06": 5, "r²SCAN": 69, "PBEsol": 19}}, "VASP's_error_in_b_in_HSE06_percent": 2}}}, "about_the_shells": "No symmetry was imposed on the runs. The approximate point group has those of the crystal's operations that keep the nearby atoms within 0.07 Å (0.2 Å in a flexible network, if its bonds match), and the main spins and their couplings within 15%, in HSE06 or on a mesh if one was run. Spins and tensors are averaged over it, since the supercell and its k-point often have less symmetry than the defect. Where they split like nuclei by more than that, the group found is too low. A shell is the nuclei of one element that lie about as far from the defect's middle and whose principal values match within about 5% of the largest, by symmetry or by chance. Its values are their mean, and its place, neighbours and axis are those of one of them. Only the defect's own atoms, those with the most spin and the most strongly coupled are given, and none that lies nearly as close to the defect's image in the next cell. The values are for one frozen structure, whose spin can be gathered on fewer atoms than ESR finds. A real centre that hops or tunnels between like distortions shows their average, and one on another of the host's sites may differ.", "approximate_point_group": "Cs", "shells": [{"nucleus": "¹⁴N", "count": 1, "role": "the defect's own and the one with the most spin in HSE06", "place_Å": "0.00 0.00 0.00", "neighbours": "3 Ga at 1.88 to 1.96 Å", "spin_on_each_atom": {"HSE06": 0.886, "DD-PBE0": 0.889, "r²SCAN": 0.869, "PBEsol": 0.799}, "spin_in_its_sphere_in_HSE06": {"s": 0.023, "p": 0.574}, "isotropic_a_MHz": {"HSE06": 33.7, "DD-PBE0": 34.0, "r²SCAN": 61.6, "PBEsol": 25.4}, "core's_part_of_a_in_HSE06_MHz": -41.9, "axial_b_MHz": {"HSE06": 41.4, "DD-PBE0": 41.5, "r²SCAN": 41.1, "PBEsol": 37.3}, "principal_values_in_HSE06_MHz": [116, -7.74, -7.65], "axis_of_b_in_HSE06": "-0.23 0.00 0.97", "quadrupole_coupling_eQVzz/h_MHz": {"HSE06": 4.25, "DD-PBE0": 4.28, "r²SCAN": 4.05, "PBEsol": 3.52}, "η_in_HSE06": 0.06}, {"nucleus": "⁶⁹Ga", "count": 2, "place_Å": "-1.02 -1.55 -0.31", "from_the_nearest_atom_with_the_most_spin_Å": 1.88, "neighbours": "3 O at 1.84 to 1.87 Å and 1 N at 1.88 Å", "spin_on_each_atom": {"HSE06": -0.001, "DD-PBE0": -0.001, "r²SCAN": -0.003, "PBEsol": 0.001}, "spin_in_its_sphere_in_HSE06": {"s": -0.007, "p": -0.009, "d": 0.009}, "isotropic_a_MHz": {"HSE06": -125, "DD-PBE0": -126, "r²SCAN": -132, "PBEsol": -115}, "axial_b_MHz": {"HSE06": 3.02, "DD-PBE0": 3.05, "r²SCAN": 3.23, "PBEsol": 2.84}, "principal_values_in_HSE06_MHz": [-129, -127, -119], "axis_of_b_in_HSE06": "-0.31 -0.10 0.95", "quadrupole_coupling_eQVzz/h_MHz": {"HSE06": 15.9, "DD-PBE0": 15.9, "r²SCAN": 15.7, "PBEsol": 16.0}, "η_in_HSE06": 0.52}, {"nucleus": "⁶⁹Ga", "count": 1, "place_Å": "1.93 0.00 0.30", "from_the_nearest_atom_with_the_most_spin_Å": 1.96, "neighbours": "5 O at 1.95 to 2.11 Å and 1 N at 1.96 Å", "spin_on_each_atom": {"HSE06": -0.004, "DD-PBE0": -0.004, "r²SCAN": -0.006, "PBEsol": -0.003}, "spin_in_its_sphere_in_HSE06": {"s": -0.006, "p": -0.008, "d": 0.004}, "isotropic_a_MHz": {"HSE06": -111, "DD-PBE0": -111, "r²SCAN": -116, "PBEsol": -103}, "axial_b_MHz": {"HSE06": 1.99, "DD-PBE0": 2.02, "r²SCAN": 2.05, "PBEsol": 1.72}, "principal_values_in_HSE06_MHz": [-114, -112, -107], "axis_of_b_in_HSE06": "0.21 0.00 0.98", "quadrupole_coupling_eQVzz/h_MHz": {"HSE06": -23.4, "DD-PBE0": -23.5, "r²SCAN": -23.3, "PBEsol": -23.3}, "η_in_HSE06": 0.81}, {"nucleus": "¹⁷O", "count": 1, "place_Å": "-0.58 0.00 2.62", "from_the_nearest_atom_with_the_most_spin_Å": 2.68, "neighbours": "3 Ga at 1.85 to 1.96 Å", "spin_on_each_atom": {"HSE06": 0.05, "DD-PBE0": 0.049, "r²SCAN": 0.059, "PBEsol": 0.081}, "spin_in_its_sphere_in_HSE06": {"s": 0.003, "p": 0.043}, "isotropic_a_MHz": {"HSE06": -19.9, "DD-PBE0": -20.0, "r²SCAN": -22.8, "PBEsol": -17.6}, "core's_part_of_a_in_HSE06_MHz": 7.21, "axial_b_MHz": {"HSE06": -8.89, "DD-PBE0": -8.71, "r²SCAN": -10.4, "PBEsol": -13.3}, "principal_values_in_HSE06_MHz": [-37.7, -11.0, -11.0], "axis_of_b_in_HSE06": "-0.22 0.00 0.97", "quadrupole_coupling_eQVzz/h_MHz": {"HSE06": 5.67, "DD-PBE0": 5.68, "r²SCAN": 5.38, "PBEsol": 5.04}, "η_in_HSE06": 0.05}, {"nucleus": "¹⁷O", "count": 1, "place_Å": "0.77 0.00 -2.85", "from_the_nearest_atom_with_the_most_spin_Å": 2.95, "neighbours": "3 Ga at 1.84 to 1.95 Å", "spin_on_each_atom": {"HSE06": 0.023, "DD-PBE0": 0.023, "r²SCAN": 0.028, "PBEsol": 0.037}, "spin_in_its_sphere_in_HSE06": {"s": 0.001, "p": 0.019}, "isotropic_a_MHz": {"HSE06": -4.57, "DD-PBE0": -4.66, "r²SCAN": -5.67, "PBEsol": -2.84}, "core's_part_of_a_in_HSE06_MHz": 3.37, "axial_b_MHz": {"HSE06": -4.26, "DD-PBE0": -4.19, "r²SCAN": -5.13, "PBEsol": -6.26}, "principal_values_in_HSE06_MHz": [-13.1, -0.32, -0.31], "axis_of_b_in_HSE06": "-0.24 0.00 0.97", "quadrupole_coupling_eQVzz/h_MHz": {"HSE06": 6.27, "DD-PBE0": 6.27, "r²SCAN": 6.06, "PBEsol": 5.98}, "η_in_HSE06": 0.05}, {"nucleus": "⁶⁹Ga", "count": 2, "place_Å": "0.39 1.52 3.00", "from_the_nearest_atom_with_the_most_spin_Å": 3.39, "neighbours": "4 O at 1.83 to 1.86 Å", "spin_on_each_atom": {"HSE06": -0.001, "DD-PBE0": -0.001, "r²SCAN": -0.001, "PBEsol": -0.001}, "spin_in_its_sphere_in_HSE06": {"p": -0.001}, "isotropic_a_MHz": {"HSE06": -6.23, "DD-PBE0": -6.12, "r²SCAN": -7.79, "PBEsol": -9.16}, "axial_b_MHz": {"HSE06": 0.39, "DD-PBE0": 0.39, "r²SCAN": 0.43, "PBEsol": 0.46}, "principal_values_in_HSE06_MHz": [-6.65, -6.6, -5.45], "axis_of_b_in_HSE06": "-0.06 0.39 0.92", "quadrupole_coupling_eQVzz/h_MHz": {"HSE06": 14.5, "DD-PBE0": 14.5, "r²SCAN": 14.1, "PBEsol": 14.2}, "η_in_HSE06": 0.96}, {"nucleus": "¹⁷O", "count": 2, "place_Å": "-1.48 -1.53 -2.09", "from_the_nearest_atom_with_the_most_spin_Å": 2.99, "neighbours": "3 Ga at 1.84 to 1.95 Å", "spin_on_each_atom": {"HSE06": 0.009, "DD-PBE0": 0.009, "r²SCAN": 0.011, "PBEsol": 0.013}, "spin_in_its_sphere_in_HSE06": {"p": 0.009}, "isotropic_a_MHz": {"HSE06": -1.25, "DD-PBE0": -1.3, "r²SCAN": -1.28, "PBEsol": -0.21}, "core's_part_of_a_in_HSE06_MHz": 1.46, "axial_b_MHz": {"HSE06": -2.05, "DD-PBE0": -2.03, "r²SCAN": -2.26, "PBEsol": -2.45}, "principal_values_in_HSE06_MHz": [-5.36, 0.86, 0.75], "axis_of_b_in_HSE06": "0.65 0.37 0.67", "quadrupole_coupling_eQVzz/h_MHz": {"HSE06": 5.23, "DD-PBE0": 5.22, "r²SCAN": 5.07, "PBEsol": 5.14}, "η_in_HSE06": 0.38}, {"nucleus": "⁶⁹Ga", "count": 1, "place_Å": "-2.52 0.00 2.39", "from_the_nearest_atom_with_the_most_spin_Å": 3.47, "neighbours": "6 O at 1.94 to 2.09 Å", "spin_on_each_atom": {"HSE06": -0.001, "DD-PBE0": -0.001, "r²SCAN": -0.001, "PBEsol": -0.001}, "isotropic_a_MHz": {"HSE06": -4.82, "DD-PBE0": -4.72, "r²SCAN": -5.83, "PBEsol": -6.81}, "axial_b_MHz": {"HSE06": 0.37, "DD-PBE0": 0.37, "r²SCAN": 0.37, "PBEsol": 0.34}, "principal_values_in_HSE06_MHz": [-5.19, -5.19, -4.08], "axis_of_b_in_HSE06": "-0.68 0.00 0.74", "quadrupole_coupling_eQVzz/h_MHz": {"HSE06": 10.3, "DD-PBE0": 10.4, "r²SCAN": 9.93, "PBEsol": 9.83}, "η_in_HSE06": 0.42}], "agreement_between_methods": {"about": "Each is against HSE06. The overlap is 1 − Σ|s − s′|/Σ(|s| + |s′|) over all atoms, and is 1 where their spins are the same. The counts and the mean are over the shells above that have a principal value of 5 MHz or more in HSE06, and the mean is of the changes' sizes, in the principal value whose axis lies nearest to that of HSE06's largest. DD-PBE0 has nearly HSE06's share of exact exchange in this host, so their agreement is little test.", "DD-PBE0": {"overlap_of_the_atoms'_spins": 1.0, "shells_with_the_same_sign_of_a": "8 of 8", "same_strongest_shell": true, "mean_change_in_the_largest_principal_value_percent": 1}, "r²SCAN": {"overlap_of_the_atoms'_spins": 0.98, "shells_with_the_same_sign_of_a": "8 of 8", "same_strongest_shell": false, "mean_change_in_the_largest_principal_value_percent": 15}, "PBEsol": {"overlap_of_the_atoms'_spins": 0.91, "shells_with_the_same_sign_of_a": "8 of 8", "same_strongest_shell": true, "mean_change_in_the_largest_principal_value_percent": 19}}, "host_crystal": {"space_group": "C2/m", "primitive_cell_Å": ["0.0000 3.0398 0.0000", "-1.3888 0.0000 5.6410", "6.1283 -1.5199 0.0022"], "supercell_matrix": [[-2, -2, -1], [-4, 1, 0], [1, -1, -2]], "nearest_image_Å": 12.6}, "run_times": ["a rough start in PBEsol or PBEsol+U, an HSE06 relaxation, and the couplings in HSE06 and then in the three other methods, in VASP (170 atoms): 8,308 s on 32 vCPUs (Intel Xeon)."]}